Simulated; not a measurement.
{"formula": "Ti4SnO10", "space_group": "P-1", "property": "band gap", "method": {"name": "HSE06, without phonons or spin–orbit coupling, but for the values that name the coupling", "program": "dft", "known_error": "In our tests on 25 oxides of early transition metals to which it gave 2 to 4 eV, HSE06 missed the measured gap, mostly an edge of absorption, by 0.4 eV on average, and was usually too wide."}, "notes": ["The change that spin–orbit coupling makes to the gap is from HSE06 made self-consistent with it."], "structure": {"cell": {"a": 4.641, "b": 5.525, "c": 12.885, "alpha": 101.91, "beta": 90.05, "gamma": 90.03}, "sites": [["Ti", "1a", 0, 0, 0], ["Ti", "1e", 0.5, 0.5, 0], ["Ti", "2i", 0.0006, 0.5774, 0.4009], ["Ti", "2i", 0.4835, 0.9136, 0.5986], ["Ti", "2i", 0.4972, 0.2968, 0.1996], ["Sn", "2i", 0.0023, 0.7988, 0.2011], ["O", "2i", 0.1949, 0.3458, 0.4625], ["O", "2i", 0.1959, 0.1449, 0.6542], ["O", "2i", 0.2004, 0.5324, 0.265], ["O", "2i", 0.1998, 0.7443, 0.0555], ["O", "2i", 0.1988, 0.9362, 0.8642], ["O", "2i", 0.3018, 0.2481, 0.0624], ["O", "2i", 0.2985, 0.6488, 0.6614], ["O", "2i", 0.3084, 0.8442, 0.4604], ["O", "2i", 0.3179, 0.0449, 0.2625], ["O", "2i", 0.3171, 0.4443, 0.8607]], "relaxed_in": "r²SCAN", "starting_structure": "a calculated one from the Materials Project"}, "values": {"band_gap_eV": 3.45, "gap_type": "direct", "valence_top_at": "Γ", "conduction_bottom_at": "Γ", "least_direct_gap_eV": 3.45, "band_gap_with_spin_orbit_eV": 3.45, "least_direct_gap_with_spin_orbit_eV": 3.45}, "ground_state": {"method": "r²SCAN", "program": "dft", "energy_above_hull_meV_per_atom": 30, "band_gap_eV": 2.29, "band_gap_with_spin_orbit_eV": 2.29, "magnetic_order": "none"}, "run_times": {"this_property": ["HSE06 single point with band energies (30 atoms, 32 k-points, bands at 4 k-points): 2.4 min on 16 vCPUs (AMD EPYC).", "HSE06 single point (30 atoms, 12 k-points): 7 s on 16 vCPUs (AMD EPYC 9R05).", "HSE06+SOC single point (30 atoms, 12 k-points): 80 s on 16 vCPUs (AMD EPYC).", "Together these used 61 vCPU-minutes."]}}